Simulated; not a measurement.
{"formula": "Ba2Co3F10", "space_group": "C2/m", "property": "orbital make-up of the electronic states", "method": {"name": "r²SCAN+U (U = 2.3 eV on Co), with Löwdin's projections of the states", "program": "our DFT code", "known_error": "In our tests on eleven compounds of Cr to Ni, VASP's U, which acts on other orbitals than our DFT code's, gave the d states 1 to 9 points more of the valence edge, in one made the lowest empty state another band's, and moved the d states' centre up by up to 0.4 eV and the anion's p down by up to 0.6 in the five where those were compared, while another choice of orbitals often changes a share by 10 to 60% of itself."}, "notes": ["Our DFT code projects the states on free atoms' orbitals, made orthogonal by Löwdin's method, and our own script averages over energy, so counts and shares are approximate.", "A shell's centre is the mean energy of the middle 80% of its filled states, over all its element's atoms, and its marks are the means around their 10% and 90% points. Its count includes its share of the bonds, so a formally empty shell has one too.", "What a shell has below the lowest energy that is counted, as in the 2s bands of N, O and F, is left out, so its count can be short.", "Energies are from the valence-band top, and states are counted down to −12 eV, or −17 for Ba 5p. A shell may have gaps between its marks, so its centre is a mean and needn't be a level. Weight in a distant band can pull a mark far out, and the centre too.", "The U lowers the filled states of the shell that it acts on and raises the empty ones, so these figures depend on its size.", "The shares of the highest filled and the lowest empty state are means over any states that are degenerate with them. Those within 0.3 eV can differ, since a flatter band nearby can outweigh that state.", "The rest of the states lies in shells that aren't named, such as most elements' outer s, or in no orbital, as between the atoms. Most metals' empty p shells aren't projected on, so their neighbours' counts and shares take in part of that weight.", "The empty d shell of Ba is projected on for the shares, and not for the counts.", "The d shell of Ba is wide enough to take in part of the neighbours' states, so its weight in the filled states can be too high.", "These states are calculated without spin–orbit coupling, which would split Ba 5p.", "The remaining notes are on the crystal's structure and ground state.", "In our tests on five chlorides and bromides, the gap in r²SCAN with a U was up to 1.5 eV too narrow. We have tested no fluoride, whose gap may be several eV too narrow.", "r²SCAN+U can choose the wrong magnetic order, or give one to a crystal that really has none."], "caution": "The crystal's structure or ground state is in some doubt; see the notes after the results.", "structure": {"cell": {"a": 18.703, "b": 6.064, "c": 7.803, "beta": 111.41}, "sites": [["Ba", "4i", 0.1144, 0, 0.7189], ["Ba", "4i", 0.2197, 0, 0.3142], ["Co", "4g", 0, 0.2437, 0], ["Co", "4i", 0.3232, 0, 0.978], ["Co", "4i", 0.4248, 0, 0.5428], ["F", "4e", 0.25, 0.25, 0], ["F", "4h", 0, 0.2728, 0.5], ["F", "4i", 0.0148, 0, 0.1867], ["F", "4i", 0.2615, 0, 0.7117], ["F", "4i", 0.3637, 0, 0.2559], ["F", "4i", 0.483, 0, 0.818], ["F", "8j", 0.1127, 0.2353, 0.0302], ["F", "8j", 0.1496, 0.2581, 0.4728]], "relaxed_in": "r²SCAN+U (U = 2.3 eV on Co)", "starting_structure": "a calculated one from the Alexandria database"}, "values": {"filled_shells": {"Ba 5p": {"electrons_per_atom": 6.0, "centre_eV": -10.86, "lower_mark_eV": -11.0, "upper_mark_eV": -9.9}, "Co 3d": {"electrons_per_atom": 7.1, "centre_eV": -2.22, "lower_mark_eV": -5.4, "upper_mark_eV": -0.2}, "F 2p": {"electrons_per_atom": 5.8, "centre_eV": -3.85, "lower_mark_eV": -5.6, "upper_mark_eV": -2.2}}, "shares_within_0.3_eV_of_the_valence_band_top_percent": {"Co 3d": 86, "F 2p": 14}, "shares_within_0.3_eV_of_the_conduction_band_bottom_percent": {"Co 3d": 96, "F 2p": 3, "the rest": 1}, "shares_of_the_highest_filled_state_percent": {"Co 3d": 89, "F 2p": 10}, "shares_of_the_lowest_empty_state_percent": {"Co 3d": 96, "F 2p": 3, "the rest": 1}}, "ground_state": {"method": "r²SCAN+U", "program": "our DFT code", "energy_above_hull_meV_per_atom": 0, "magnetic_order": "antiferromagnetic"}, "notes_on_the_results": {"notes": ["The highest energy at which Ba 5p holds most of the states is −10.64 eV, and the next band begins 4.15 eV above that.", "The remaining notes are on the crystal's structure and ground state.", "The electrons with a U may settle in several states, and this is the lowest that a search found in this cell."]}, "run_times": {"this_property": ["Our DFT code, r²SCAN+U single point with density of states (60 atoms, 5×5×5 k-mesh, 10×10×10 k-mesh for the density of states, spin-polarised): 48 min on 16 vCPUs (AMD EPYC).", "Our DFT code, r²SCAN+U single point with density of states (60 atoms, 5×5×5 k-mesh, 10×10×10 k-mesh for the density of states, spin-polarised): 23 min on 32 vCPUs (AMD EPYC).", "Together these used 25 vCPU-hours.", "Of these, the runs added for the analysis of the shells (methods run: r²SCAN+U) used 13 vCPU-hours.", "Of these, the runs added for the analysis of the band edges (methods run: r²SCAN+U) used 12 vCPU-hours.", "A calculation may also rest on runs that weren't added for it."]}}